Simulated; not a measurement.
{"formula": "Ba2SrY2Cu2PtO10", "space_group": "C2/m", "property": "phonon spectrum", "method": {"name": "harmonic phonons by finite displacements in r²SCAN", "program": "The DFT code for the forces and phonopy 4.13 for the interpolation, with our own scripts for the force constants and sums", "known_error": "In our tests of r²SCAN on magnetic insulators, mostly with a U, the highest optical frequency at Γ, without any longitudinal shift, was typically 1% from the measured one and at worst 35% (17 crystals), and the entropy, which lacks the spins' part, up to 22% too low (4)."}, "notes": ["The force constants are from frozen waves at 6 distinct wavevectors, on a superlattice that is at least 11 Å across.", "The LO–TO splitting is from Born charges and ε∞ found by perturbation theory with PBEsol+U, on the crystal as relaxed in PBEsol+U, with a U of 7 eV on Cu, so the longitudinal modes and the highest frequency are less sure than the rest.", "The optical frequencies at Γ are without the shift of the longitudinal modes.", "The sums over the modes are given whether or not the crystal survives to each temperature, and leave out anharmonicity, thermal expansion and the spins' part.", "An instability between the calculated wavevectors could be missed, as could a weak one to a uniform strain.", "The Debye temperature is that of a Debye spectrum with the same mean frequency, and can lie far from the usual one, which rests on the sound waves.", "The dispersion's lines are in the reciprocal axes of the conventional cell, and run from Γ up to the wave that doubles the primitive cell. A point with * is interpolated, which is least sure for the lowest branches, and can make a real mode imaginary. At ζ = 0 the longitudinal modes have their shift for that direction.", "Wavevectors q are in the reciprocal axes of the conventional cell.", "The values leave out spin–orbit coupling.", "The remaining notes are on the crystal's structure and ground state.", "r²SCAN can choose the wrong magnetic order, or give one to a crystal that really has none."], "caution": "The crystal's structure or ground state is in some doubt; see the notes after the results.", "values": {"has_imaginary_modes": false, "highest_frequency_cm-1": 663, "optical_frequencies_at_gamma_cm-1": [65, 75, 84, 101, 103, 118, 125, 127, 136, 141, 144, 148, 154, 157, 190, 191, 194, 196, 198, 215, 228, 231, 237, 275, 279, 282, 286, 290, 293, 308, 313, 320, 346, 350, 351, 366, 403, 415, 441, 447, 463, 472, 507, 512, 549, 557, 577, 595, 610, 610, 642], "highest_longitudinal_frequency_at_gamma_cm-1": 656, "frequencies_at_zone_boundary_cm-1": {"q = (1, 0, 0)": [51, 60, 65, 72, 95, 104, 106, 114, 118, 125, 125, 131, 135, 144, 150, 160, 167, 170, 175, 181, 182, 207, 216, 234, 243, 244, 264, 272, 279, 285, 288, 298, 301, 324, 325, 339, 356, 374, 389, 401, 419, 443, 447, 467, 468, 509, 514, 543, 556, 597, 606, 625, 630, 663], "q = (1, 0, 1/2)": [53, 59, 64, 83, 87, 88, 101, 104, 109, 114, 129, 129, 140, 148, 154, 163, 167, 177, 180, 191, 201, 210, 219, 222, 224, 236, 251, 267, 281, 282, 306, 308, 308, 315, 327, 346, 350, 379, 381, 399, 417, 428, 457, 465, 468, 509, 516, 555, 569, 588, 619, 620, 630, 655], "q = (0, 0, 1/2)": [53, 53, 55, 64, 77, 77, 101, 115, 118, 123, 127, 138, 142, 149, 149, 157, 159, 166, 185, 187, 196, 216, 216, 230, 237, 257, 257, 257, 282, 283, 287, 291, 318, 320, 329, 344, 355, 375, 381, 397, 431, 454, 470, 475, 481, 509, 516, 554, 581, 590, 595, 602, 614, 642], "q = (1/2, 1/2, 0)": [54, 58, 73, 85, 92, 96, 106, 110, 117, 127, 130, 143, 148, 150, 161, 170, 173, 177, 185, 188, 191, 206, 219, 230, 256, 260, 268, 271, 297, 297, 304, 308, 321, 322, 357, 360, 362, 382, 383, 387, 399, 410, 421, 437, 523, 550, 560, 565, 566, 572, 573, 599, 617, 646], "q = (1/2, 1/2, 1/2)": [56, 70, 85, 93, 94, 102, 107, 109, 114, 124, 126, 127, 142, 147, 164, 165, 170, 177, 184, 199, 199, 203, 210, 234, 243, 259, 272, 279, 280, 292, 298, 311, 326, 349, 352, 366, 368, 379, 388, 392, 397, 412, 412, 436, 516, 537, 560, 561, 568, 578, 587, 588, 608, 644]}, "dispersion_cm-1": {"(ζ, 0, 0)": {"ζ = 0": [0, 0, 0, 65, 77, 84, 101, 103, 118, 125, 128, 136, 141, 148, 151, 157, 160, 190, 194, 196, 198, 209, 215, 228, 231, 237, 275, 279, 282, 289, 290, 293, 308, 313, 332, 346, 350, 366, 378, 403, 434, 441, 447, 463, 472, 507, 512, 549, 557, 595, 610, 610, 642, 653], "ζ = 1/2*": [38, 40, 62, 80, 85, 88, 92, 105, 121, 122, 125, 125, 140, 149, 157, 161, 165, 166, 187, 189, 195, 209, 222, 224, 236, 242, 273, 275, 283, 284, 289, 301, 303, 315, 328, 341, 355, 371, 385, 404, 422, 445, 446, 465, 470, 508, 513, 546, 556, 595, 607, 619, 632, 661], "ζ = 1": [51, 60, 65, 72, 95, 104, 106, 114, 118, 125, 125, 131, 135, 144, 150, 160, 167, 170, 175, 181, 182, 207, 216, 234, 243, 244, 264, 272, 279, 285, 288, 298, 301, 324, 325, 339, 356, 374, 389, 401, 419, 443, 447, 467, 468, 509, 514, 543, 556, 597, 606, 625, 630, 663]}, "(0, ζ, 0)": {"ζ = 0": [0, 0, 0, 65, 75, 84, 101, 103, 125, 127, 132, 136, 141, 144, 154, 156, 157, 190, 191, 196, 198, 211, 215, 228, 231, 238, 275, 279, 282, 286, 293, 295, 308, 320, 328, 350, 351, 352, 366, 403, 415, 441, 447, 463, 495, 507, 549, 557, 577, 592, 595, 610, 610, 642], "ζ = 1/2*": [54, 59, 67, 77, 88, 102, 113, 114, 123, 125, 128, 136, 143, 148, 165, 170, 174, 180, 186, 193, 195, 198, 215, 233, 253, 254, 270, 281, 289, 298, 299, 309, 319, 325, 351, 364, 368, 381, 383, 386, 401, 408, 422, 436, 523, 553, 556, 563, 571, 572, 573, 603, 608, 648], "ζ = 1": [51, 60, 65, 72, 95, 104, 106, 114, 118, 125, 125, 131, 135, 144, 150, 160, 167, 170, 175, 181, 182, 207, 216, 234, 243, 244, 264, 272, 279, 285, 288, 298, 301, 324, 325, 339, 356, 374, 389, 401, 419, 443, 447, 467, 468, 509, 514, 543, 556, 597, 606, 625, 630, 663]}, "(0, 0, ζ)": {"ζ = 0": [0, 0, 0, 65, 84, 96, 103, 106, 118, 125, 129, 136, 141, 144, 148, 154, 157, 190, 193, 194, 196, 202, 215, 228, 231, 237, 275, 279, 282, 287, 290, 293, 308, 313, 336, 346, 350, 366, 375, 415, 441, 447, 455, 472, 477, 507, 512, 557, 577, 581, 595, 610, 610, 642], "ζ = 1/4*": [29, 34, 52, 62, 74, 92, 102, 105, 118, 123, 129, 138, 143, 146, 150, 156, 167, 175, 184, 187, 189, 209, 221, 228, 239, 242, 265, 273, 280, 283, 290, 299, 305, 316, 339, 340, 353, 371, 378, 406, 434, 451, 467, 471, 479, 508, 514, 555, 578, 585, 595, 606, 613, 642], "ζ = 1/2": [53, 53, 55, 64, 77, 77, 101, 115, 118, 123, 127, 138, 142, 149, 149, 157, 159, 166, 185, 187, 196, 216, 216, 230, 237, 257, 257, 257, 282, 283, 287, 291, 318, 320, 329, 344, 355, 375, 381, 397, 431, 454, 470, 475, 481, 509, 516, 554, 581, 590, 595, 602, 614, 642]}}, "density_of_states": {"bin_width_cm-1": 40, "percent_of_modes": [0, 6, 11, 11, 10, 7, 7, 8, 6, 7, 5, 3, 2, 5, 5, 4, 2]}, "mean_frequency_cm-1": 293, "mean_frequency_by_element_cm-1": {"Ba": 100, "Sr": 134, "Y": 197, "Cu": 215, "Pt": 197, "O": 393}, "debye_temperature_of_the_mean_frequency_K": 563, "widest_gap_cm-1": 0, "zero_point_energy_meV_per_atom": 54.6, "vibrational_free_energy_meV_per_atom": {"50 K": 54, "100 K": 52, "200 K": 40, "298 K": 20, "600 K": -81, "1000 K": -271}, "vibrational_entropy_J_per_K_mol_atoms": {"50 K": 1.9, "100 K": 6.6, "200 K": 16.1, "298 K": 23.6, "600 K": 39.3, "1000 K": 51.6}, "isochoric_heat_capacity_J_per_K_mol_atoms": {"50 K": 4.1, "100 K": 9.9, "200 K": 17.2, "298 K": 20.6, "600 K": 23.7, "1000 K": 24.5}, "isochoric_specific_heat_at_298_K_J_per_g_K": 0.362, "mean_on_site_force_constant_N_per_m": {"Ba": 99, "Sr": 104, "Y": 238, "Cu": 214, "Pt": 700, "O": 166}, "rms_displacement_along_one_axis_at_298_K_Å": {"Ba": 0.093, "Sr": 0.082, "Y": 0.066, "Cu": 0.073, "Pt": 0.058, "O": 0.086}, "rms_displacement_along_one_axis_at_0_K_Å": {"Ba": 0.038, "Sr": 0.04, "Y": 0.034, "Cu": 0.039, "Pt": 0.026, "O": 0.058}, "rms_displacement_by_axis_at_298_K_Å": {"Ba": {"a": 0.072, "b": 0.081, "c": 0.114}, "Sr": {"a": 0.079, "b": 0.078, "c": 0.091}, "Y": {"a": 0.067, "b": 0.065, "c": 0.066}, "Cu": {"a": 0.069, "b": 0.069, "c": 0.073}, "Pt": {"a": 0.056, "b": 0.061, "c": 0.056}, "O": {"a": 0.083, "b": 0.085, "c": 0.087}}}, "structure": {"cell": {"a": 12.426, "b": 5.737, "c": 7.34, "beta": 105.43}, "sites": [["Ba", "4i", 0.1502, 0, 0.5282], ["Sr", "2a", 0, 0, 0], ["Y", "4i", 0.3099, 0, 0.1253], ["Cu", "4i", 0.4148, 0, 0.8053], ["Pt", "2d", 0, 0.5, 0.5], ["O", "4i", 0.3332, 0, 0.4518], ["O", "8j", 0.0187, 0.2754, 0.7211], ["O", "8j", 0.1755, 0.2637, 0.1205]], "relaxed_in": "r²SCAN", "starting_structure": "a calculated one from the Materials Project"}, "ground_state": {"method": "r²SCAN", "program": "dft", "energy_above_hull_meV_per_atom": 0, "magnetic_order": "antiferromagnetic"}, "notes_on_the_results": {"notes": ["The zone's boundary is listed only where a wave doubles the cell. The softest mode there has 76% of its kinetic energy on Ba and 15% on Sr, and moves the atoms mostly along c. Ba moves furthest.", "The spectrum has no gap wider than 6 cm⁻¹.", "The forces are those of its calculated antiferromagnetic order at 0 K.", "The remaining notes are on the crystal's structure and ground state.", "Without a U, the gap in r²SCAN of a compound with moments on an open d shell can be several times too narrow."]}, "run_times": {"this_property": ["r²SCAN single point, 146 runs (spin-polarised): from 18 s (18 atoms, 120 k-points) to 2.7 min (36 atoms, 60 k-points) on 16 vCPUs, summing to 3.1 h.", "PBEsol+U single point, 4 runs (18 atoms, spin-polarised): from 16 s (30 k-points, light settings) to 25 s (36 k-points) on 4 vCPUs (AMD EPYC), summing to 82 s.", "PBEsol+U single point (18 atoms, 192 k-points, spin-polarised): 29 s on 16 vCPUs (AMD EPYC).", "PBEsol+U search for the lowest filling of the orbitals, 2 runs (18 atoms, 15 k-points, spin-polarised, light settings): 15 to 24 s each on 4 vCPUs (AMD EPYC).", "PBEsol+U relaxation (18 atoms, 36 k-points, spin-polarised, 6 steps): 19 s on 16 vCPUs (AMD EPYC).", "PBEsol+U single point with band energies, 2 runs (18 atoms, 192 k-points, spin-polarised): 35 s (bands at 38 k-points) and 41 s (bands at 93 k-points) on 16 vCPUs (AMD EPYC).", "PBEsol+U DFPT permittivity and Born charges with their ground state (18 atoms, 96 k-points, further k-points of its own for the field's response, spin-polarised): 1.9 min on 16 vCPUs (Intel Xeon).", "phonopy, phonon spectrum and thermal properties from given force constants (18 atoms): 9 s on 4 vCPUs (AMD EPYC).", "phonopy, phonon density of states from given force constants (18 atoms): 4 s on 4 vCPUs (AMD EPYC).", "phonopy, phonon dispersion from given force constants (18 atoms): 2 s on 4 vCPUs (AMD EPYC).", "Together these used 51 vCPU-hours."]}}